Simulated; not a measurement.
{"formula": "NH4AuI3", "space_group": "P-1", "property": "Mössbauer parameters", "of": {"nucleus": "197Au"}, "method": {"name": "r²SCAN+rVV10", "program": "dft", "known_error": "Those of linear gold(I) were 11 to 38% too small, and those of square-planar gold(III) up to 1.9 mm/s off, most of all where the measured one is near zero."}, "notes": ["Spin–orbit coupling is left out, which can move the gradients at and beside Au and I. In our tests it moved some heavy elements' by next to nothing, and Bi's in Bi₂Se₃ by over half."], "caution": "The crystal's structure or ground state is in some doubt; see the notes after the results.", "structure": {"cell": {"a": 4.718, "b": 7.266, "c": 11.226, "alpha": 89.81, "beta": 89.9, "gamma": 87.06}, "sites": [["N", "2i", 0.1655, 0.5491, 0.2492], ["H", "2i", 0.0479, 0.5877, 0.1748], ["H", "2i", 0.0514, 0.5881, 0.3244], ["H", "2i", 0.2017, 0.4082, 0.2495], ["H", "2i", 0.3521, 0.6148, 0.2479], ["Au", "1a", 0, 0, 0], ["Au", "1b", 0, 0, 0.5], ["I", "2i", 0.0111, 0.058, 0.2517], ["I", "2i", 0.3295, 0.2822, 0.5246], ["I", "2i", 0.3297, 0.2812, 0.9756]], "relaxed_in": "r²SCAN+rVV10", "starting_structure": "a calculated one from the Alexandria database"}, "values": {"sites": {"Au1": {"isomer_shift_mm_per_s": null, "quadrupole_splitting_mm_per_s": -2.1, "Vzz_1e21_V_per_m2": -19.7, "asymmetry": 0.17, "Vzz_axis": "towards a neighbouring I"}, "Au2": {"isomer_shift_mm_per_s": null, "quadrupole_splitting_mm_per_s": -1.73, "Vzz_1e21_V_per_m2": -16.3, "asymmetry": 0.12, "Vzz_axis": "towards a neighbouring I"}}}, "ground_state": {"method": "r²SCAN+rVV10", "program": "dft", "energy_above_hull_meV_per_atom": 8, "magnetic_order": "none"}, "notes_on_the_results": {"notes": ["The parameters are for atoms at rest. Velocities are for the γ ray of 77.3 keV. The splitting has the sign of eQVzz, for the ground level's tabulated quadrupole moment Q of +547 mb (Stone, IAEA, INDC(NDS)-0833, 2021). A site's number counts its element's sites in the structure's order.", "At Au1 the isomer shift comes out as −0.15 mm/s.", "At Au2 the isomer shift comes out as −0.11 mm/s.", "By Löwdin's projections in the DFT code, Au1's d orbitals hold 9.65 electrons, and dxy + dx²−y² − (dxz + dyz)/2 − dz² is +0.17, with z along the axis of Vzz; Au2's d orbitals hold 9.63 electrons, and dxy + dx²−y² − (dxz + dyz)/2 − dz² is +0.17, with z along the axis of Vzz. These counts move charge from anions to cations, so they compare only between sites with like neighbours, and to about 0.03 electron. A positive imbalance makes Vzz more positive, but uneven p orbitals, which aren't counted, often outweigh it.", "The isomer shift is against a source in Pt, from the density at the nucleus by a straight line that is fitted to the measured shifts of 12 sites. It misses those by nearly a fifth of their range, so the shift isn't given as a value.", "The remaining notes are on the crystal's structure and ground state.", "The crystal's structure is within 0.1 Å of space group P2_1/m.", "The crystal's relaxation began in space group P1 with 18 atoms in the primitive cell, and ended within 0.03 Å of the higher symmetry of space group P-1.", "The ground state's bands, in r²SCAN+rVV10, touch or overlap only slightly, and that functional can close a real gap."]}, "run_times": {"this_property": ["r²SCAN+rVV10 single point with electric field gradients (18 atoms, 480 k-points): 62 s on 16 vCPUs (Intel Xeon).", "r²SCAN+rVV10 single point with electric field gradients on a coarser k-mesh as a check (18 atoms, 240 k-points): 2.4 min on 4 vCPUs (Intel Xeon).", "r²SCAN+rVV10 single point (18 atoms, 240 k-points): 22 s on 16 vCPUs (AMD EPYC).", "Together these used 32 vCPU-minutes."]}}